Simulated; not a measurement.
{"formula": "Li4Ta3NbO12", "space_group": "R3", "property": "point defect", "of": {"defect": "Ta vacancy", "site": ["Ta", "3a", 0, 0, 0.3905]}, "method": {"name": "HSE06 supercell at one k-point, with the atoms held where r²SCAN left them after a search in PBEsol, and corrected for its size", "program": "VASP 6.6.1, with our DFT code for the band gap and the permittivities, and pydefect 0.10.1 for the correction", "known_error": "This sort of defect wasn't checked systematically, but donors' levels deeper than 0.1 eV were 0.3 eV from measured ones on average, and anion vacancies' 0.5 eV."}, "notes": ["Each charge's spin was chosen at a k-point that splits degenerate levels, and in PBEsol unless another came close there, so a higher one may be the true one. Only the nearest neighbours are listed, so longer bonds may be left out.", "In such a compound of Nb and Ta, HSE06's gap may be too wide as well as too narrow, and the levels' depths err with it.", "The remaining notes are on the crystal's structure and ground state.", "In a wide-gap oxide of Ti, V, Nb, Ta, Mo or W, the gap in r²SCAN is typically 0 to 15% below the measured edge of absorption, by our tests."], "caution": "Some of these results are doubtful; see the notes after them.", "values": {"host_band_gap_eV": 5.18, "stable_charges": null, "transition_levels": [{"charges": "+3/+2", "above_valence_band_eV": 1.52, "below_conduction_band_eV": 3.66}, {"charges": "+2/0", "above_valence_band_eV": null, "below_conduction_band_eV": null}, {"charges": "0/-5", "above_valence_band_eV": 2.38, "below_conduction_band_eV": 2.81}]}, "structure": {"cell": {"a": 5.136, "c": 27.638}, "sites": [["Li", "3a", 0, 0, 0], ["Li", "3a", 0, 0, 0.2489], ["Li", "3a", 0, 0, 0.4987], ["Li", "3a", 0, 0, 0.7482], ["Ta", "3a", 0, 0, 0.1405], ["Ta", "3a", 0, 0, 0.3905], ["Ta", "3a", 0, 0, 0.8904], ["Nb", "3a", 0, 0, 0.6402], ["O", "9b", 0.0459, 0.7025, 0.3567], ["O", "9b", 0.0469, 0.3439, 0.1067], ["O", "9b", 0.0469, 0.3436, 0.6066], ["O", "9b", 0.0471, 0.703, 0.8567]], "relaxed_in": "r²SCAN", "starting_structure": "an ordered model of a disordered alloy, made by putting other elements into a structure from the Materials Project or the Crystallography Open Database and relaxing it with the learned potential PET-OMat"}, "ground_state": {"method": "r²SCAN", "program": "our DFT code", "energy_above_hull_meV_per_atom": 1, "magnetic_order": "none"}, "notes_on_the_results": {"notes": ["Charges from +3 to −5 were calculated, in a supercell of 80 atoms whose images lie 10.3 Å apart. There, at one mean-value k-point, away from Γ, VASP relaxed 75 defect structures with PBEsol, and then, with r²SCAN, the best at each charge that the defect held. A relaxation stops, often at its first step in the second functional, once it is predicted to gain under 4 meV more in the first or 8 meV in the second, and that gain is counted. One that runs out of steps may have up to 50 meV left. The size correction (after Kumagai and Oba) uses a static permittivity of 32 to 41 by axis. Of three sites it is on the one that is lowest at a charge of −5, by 0.11 and 0.18 eV in PBEsol. Its other charges were started only there, and on another site its levels may differ.", "VASP then ran HSE06 on nine of the defect's structures and on the perfect cell, with the atoms held. Those are the states that were stable in r²SCAN or might become so, and the hybrid hasn't tested any other charge. The valence-band top is the perfect cell's highest level, moved by r²SCAN's step from its k-point to the true top, and the gap of 5.2 eV is HSE06's by our DFT code. These values leave out spin–orbit coupling, which narrows the ground state's gap by 0.08 eV.", "The study in r²SCAN has these doubts. The closed shell at a charge of +1 came out unstable beside a stable open one, from whose structure it wasn't started. So a lower form or spin of it may have been missed, and its energy and levels aren't settled. With the Fermi level at the valence-band top, Nb on Ta's site and a distant vacancy of Nb together cost 1.4 eV less, so there this vacancy may turn into such a pair. The hybrid ran only on its structures, so a level beside a charge of +1 isn't settled here either.", "As the Fermi level rises through the gap, the defect's charge seems to go from +3 to +2, then 0, then −5. (+3/+2) lies 1.52 eV above the valence-band top and 3.66 eV below the conduction-band bottom. (+2/0) isn't settled, and came out 1.67 eV above the valence-band top and 3.52 eV below the conduction-band bottom. It takes more than one electron at once (negative U), and there the charge +1 lies 0.91 eV higher. (0/−5) lies 2.38 eV above the valence-band top and 2.81 eV below the conduction-band bottom. It takes more than one electron at once (negative U), and there the charge −1 lies 0.17 eV higher, −2 lies 0.45 eV higher, −3 lies 0.88 eV higher and −4 lies 0.61 eV higher.", "Counting from the valence-band top, the study from r²SCAN's energies, in the same gap, has (+3/+2) at 1.39 eV; (+2/0) at 1.60 eV; (0/−5) at 2.32 eV. Not all of that study's levels are settled.", "At a charge of −5, its 6 nearest O (at first 1.90 to 2.09 Å away) move about 0.2 Å outwards. At a charge of 0, with one unpaired electron and 96% of the atoms' spin on three O, one O atom nearby moves 1.8 Å, into the empty site, and then has 2 O at 1.35 Å. At a charge of +2, with one unpaired electron and 86% of the atoms' spin on three O, one O atom nearby moves 1.9 Å, and then has 1 O at 1.33 Å, while one other O atom moves 1.7 Å, and 4 atoms have between them formed 2 O–O bonds of 1.24 to 1.33 Å. At a charge of +3, with two unpaired electrons and 83% of the atoms' spin on four O, one O atom nearby moves 1.8 Å, into the empty site, and then has 2 O at 1.34 to 1.38 Å, while one other O atom moves 1.3 Å, and 5 atoms have between them formed 3 O–O bonds of 1.34 to 1.38 Å.", "At a charge of +2, HSE06 leaves a force of 2.0 eV/Å, net of any in the perfect cell, on an atom, so that state might gain up to some tenths of an eV by relaxing.", "At a charge of −3 or above, the vacancy's holes can bond the anions around it in many ways. So further starting structures brought those anions together, or moved one towards the empty site. The most promising new structures, if any, were also relaxed in r²SCAN, and count where it finds them clearly lower. A still lower one isn't ruled out. At a charge of −5 the correction for the cell's size is 2.1 eV. It takes the charge as a point, and hasn't been tested here at so high a charge, so what rests on that state is less sure than usual. Not every starting structure settled in the search for a distortion that traps a hole at a charge of −5, so a lower state at a charge of −4 may have been missed."]}, "run_times": {"this_property": ["Our DFT code, r²SCAN single point (20 atoms, 49 k-points): 9 s on 4 vCPUs (AMD EPYC).", "Our DFT code, HSE06 single point with band energies (20 atoms, 32 k-points, bands at 4 k-points): 54 s on 16 vCPUs (AMD EPYC).", "Our DFT code, r²SCAN single point with band energies (20 atoms, 108 k-points, bands at 4 k-points): 15 s on 4 vCPUs (AMD EPYC).", "Our DFT code, r²SCAN DFPT Γ-point phonons, permittivity and Born charges with their ground state (20 atoms, 49 k-points, further k-points of its own for the field's response): 32 s on 16 vCPUs (AMD EPYC).", "pydefect, finite-size charge corrections, 98 runs: 1 to 4 s each on 4 vCPUs, summing to 3.6 min.", "Its runs, timed or not, include those on the perfect crystal, and the semilocal search for the defect's structures."]}}